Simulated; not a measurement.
{"formula": "ZrNbCo2", "space_group": "P2_1/m", "property": "surface energy and work function", "of": {"face": "(1 0 -1)", "termination": "Co, with Zr at 0.33 Å beneath it as cut"}, "method": {"name": "r²SCAN on a slab", "program": "dft", "known_error": "In our r²SCAN tests on four faces of Fe and Ni, work functions were 0.25 to 1.0 eV too low, and Fe's mean surface energy matched measurement; other magnets' are untested."}, "notes": ["The slab was started in the crystal's magnetic order, and no other was tried at the face.", "The surface stress is rough: in our test on one face of a metal, it went from 0.8 to 1.9 N/m with the mesh and the thickness.", "The moments are sizes, for each element's outermost atoms, however deep those lie. Each is within a sphere whose radius is about 0.4 of its atom's shortest bond, so a change in that bond at the face changes the value by that alone.", "The slab is bare and stoichiometric. A learned potential (PET-OMat) chose its cut and starting positions, from which r²SCAN relaxed it. A reconstruction may have been missed, and no other thickness was tried.", "The remaining notes are on the crystal's structure and ground state.", "r²SCAN puts the magnetic metals Cr, Fe and Co too low in energy beside many of their compounds, so one that has been made can seem unstable, most of all where that element is among its competing phases.", "r²SCAN can give a metal moments that are too large, or that the real one lacks, and can choose the wrong order."], "structure": {"cell": {"a": 5.132, "b": 4.045, "c": 6.229, "beta": 108.56}, "sites": [["Zr", "2e", 0.2181, 0.25, 0.4246], ["Nb", "2e", 0.2244, 0.25, 0.9289], ["Co", "2e", 0.6681, 0.25, 0.2746], ["Co", "2e", 0.6836, 0.25, 0.8176]], "relaxed_in": "r²SCAN", "starting_structure": "a calculated one from the Alexandria database", "slab": {"atoms": 24, "thickness_A": 13.6, "surface_cell": {"a": 4.05, "b": 6.69, "gamma": 90.0}}}, "values": {"surface_energy_J_per_m2": 2.25, "work_function_eV": 3.77, "tensile_surface_stress_averaged_over_directions_N_per_m": 1.3, "outer_atoms_move_out_from_slab_middle_A": {"Co": -0.16}, "moment_within_spheres_of_topmost_atoms_μB": {"Co": 1.43}, "their_moment_within_spheres_in_the_crystal_μB": {"Co": 0.96}}, "ground_state": {"method": "r²SCAN", "program": "dft", "energy_above_hull_meV_per_atom": 77, "magnetic_order": "antiferromagnetic"}, "notes_on_the_results": {"notes": ["The cut breaks 22.2 Zr–Co (2.67 to 2.75 Å), 7.4 Nb–Co (2.64 Å), 7.4 Nb–Nb (3.39 Å), 7.4 Zr–Nb (3.10 Å) and 7.4 Zr–Zr (3.41 Å) bonds per nm², for the two new faces together."]}, "run_times": {"this_property": ["The learned potential PET-OMat, first guess at the structure, which DFT may not use (8 atoms): 11 s on 4 vCPUs (AMD EPYC).", "The learned potential PET-OMat, screening and relaxations of candidate slabs, 3 runs (at most 96 atoms): from 42 s (1 face) to 1.8 min (15 faces) on 16 vCPUs, summing to 3.3 min.", "r²SCAN relaxation in a fixed cell, 3 runs (spin-polarised, cell with vacuum): from 98 s (16 atoms, 72 k-points, 5 steps) to 3.5 min (24 atoms, 54 k-points, 6 steps) on 16 vCPUs (Intel Xeon), summing to 7.7 min.", "r²SCAN single point, 6 runs (spin-polarised): from 86 s (8 atoms, 1,890 k-points) to 3.4 min (24 atoms, 126 k-points, cell with vacuum) on 16 vCPUs (Intel Xeon), summing to 14 min.", "Together these used 6.7 vCPU-hours.", "These runs were for 3 cuts of its faces together."]}}